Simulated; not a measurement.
{"formula": "NiSi", "space_group": "Pm-3m", "property": "Seebeck coefficient against doping and temperature", "of": {"carriers": "electrons"}, "method": {"name": "Boltzmann equation at a constant relaxation time, on r²SCAN's bands with spin–orbit coupling", "program": "The DFT code and BoltzTraP2 26.3.1", "known_error": "In our tests on six undoped semimetals at 300 K, it had the wrong sign in four, and missed the measured coefficients by 9 to 177 μV/K. In later tests with the DFT code on ScAs and WSi₂, whose bands overlap by over 1 eV, it had the right signs, and missed their small coefficients by up to 7 μV/K. Our only test on a doped crystal whose bands overlap by over 0.1 eV in r²SCAN was Cu₃SbSe₄, which is really a semiconductor, and there it missed measured coefficients by up to 340 μV/K."}, "notes": ["Each mass is that of one parabolic band with as many electrons and the same conductivity or Seebeck coefficient. Those are of the electrons alone, and count the undoped crystal's own among them. The Seebeck mass is null where no such band was found.", "While one sign of carrier conducts, the coefficient depends on how the relaxation time changes with energy, and not on its length. The second set of values has scattering in proportion to the density of states, which in doped crystals missed measurements by more, nearly always falling short, and sometimes had the wrong sign. Among undoped semimetals it had the measured sign in CoSi, NbP, NbAs, TaAs and ScAs, but on r²SCAN's bands not in Fe₂VAl.", "Doping only moves the Fermi level in the static crystal's bands, which is crude at 10²¹ per cm³. Phonon drag and polarons are left out, and whether the crystal can be so doped or so heated isn't calculated."], "caution": "Some of these results are doubtful; see the notes after them.", "values": {"seebeck_coefficient_microvolt_per_K": null}, "structure": {"cell": {"a": 2.8}, "sites": [["Ni", "1a", 0, 0, 0], ["Si", "1b", 0.5, 0.5, 0.5]], "relaxed_in": "r²SCAN", "starting_structure": "a calculated one from the Materials Cloud three-dimensional crystals database, as copied in the data set Massive Atomic Diversity"}, "ground_state": {"method": "r²SCAN", "program": "dft", "energy_above_hull_meV_per_atom": 239, "magnetic_order": "none"}, "notes_on_the_results": {"notes": ["The interpolation puts a band edge 126 meV beyond every calculated level, which is more than our check allows. So the figures are only a guide, and aren't counted as this crystal's values.", "The undoped crystal's own electrons and holes change the coefficient by 10 μV/K or more up to 10²¹ per cm³ at 300 K, up to 10²¹ at 600 K and up to 10²¹ at 900 K, and the second set's often at heavier doping and lower temperature too. Those values, of which some even have their sign reversed, hang on the overlap, and on giving electrons and holes the same relaxation time.", "The bands have an overlap of 3.16 eV, against an overlap of 3.40 eV without spin–orbit coupling. A narrow gap or an overlap can change much with the method, and these results with it.", "Within 0.3 eV of their bottom, the conduction bands have minima at a point near k = (0.5, 0.47, 0.35) (6 valleys). Here k is in the reciprocal axes of the conventional cell. Valleys with a barrier of under 15 meV between them count as one.", "BoltzTraP2 interpolated the bands from 630 k-points that symmetry leaves distinct, and misses further points in and around the overlap by about 11 meV.", "If the real crystal has a gap, even HSE06 may leave it too narrow or closed, since the structure was relaxed without one, which can move the bonds that set it.", "The undoped values hang on the overlap, and the coefficient above all on the assumption that electrons and holes have the same relaxation time.", "No doping that was calculated gives the coefficient the carriers' own sign, so they have no power factor.", "The remaining notes are on the crystal's structure and ground state.", "The crystal lies 239 meV per atom above another structure of this formula, a measured one (COD 2300558) in space group Pnma."]}, "run_times": {"this_property": ["r²SCAN+SOC single point with band energies, 4 runs (2 atoms, 2,916 k-points): from 7 s (bands at 84 k-points) to 11 s (bands at 255 k-points) on 4 vCPUs (AMD EPYC), summing to 35 s.", "BoltzTraP2, band interpolation and Boltzmann transport (2 atoms, 7 bands, 630 irreducible k-points): 2.5 min on 4 vCPUs (AMD EPYC).", "BoltzTraP2, band interpolation and search for valleys (2 atoms, 7 bands, 630 irreducible k-points): 2.1 min on 4 vCPUs (AMD EPYC).", "Together these used 21 vCPU-minutes."]}}